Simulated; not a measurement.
{"formula": "Ba3Ir2H12", "space_group": "P-3m1", "property": "band gap", "method": {"name": "HSE06, without phonons or spin–orbit coupling, but for the values that name the coupling", "program": "dft", "known_error": "In our tests on nine compounds of Pd, Pt or Ir without moments, none an oxide, fluoride or chloride, HSE06 missed the measured gap by 0.3 eV on average, either way."}, "notes": ["If this gap lies between the filled and the empty d levels of Ir, excitations within that shell can absorb light far below it.", "The change that spin–orbit coupling makes to the gap is from HSE06 made self-consistent with it."], "values": {"band_gap_eV": 4.4, "gap_type": "indirect", "valence_top_at": "L", "conduction_bottom_at": "K", "least_direct_gap_eV": 4.49, "least_direct_gap_at": "K", "band_gap_with_spin_orbit_eV": 4.09, "least_direct_gap_with_spin_orbit_eV": 4.15}, "structure": {"cell": {"a": 5.48, "c": 8.887}, "sites": [["Ba", "1a", 0, 0, 0], ["Ba", "2d", "1/3", "2/3", 0.3592], ["Ir", "2d", "1/3", "2/3", 0.7596], ["H", "6i", 0.1867, 0.8133, 0.6528], ["H", "6i", 0.4733, 0.5267, 0.8716]], "relaxed_in": "r²SCAN", "starting_structure": "a calculated one from the Materials Project"}, "ground_state": {"method": "r²SCAN", "program": "dft", "energy_above_hull_meV_per_atom": 0, "band_gap_eV": 3.51, "band_gap_with_spin_orbit_eV": 3.18, "magnetic_order": "none"}, "run_times": {"this_property": ["HSE06 single point with band energies, 2 runs (17 atoms): 12 s (18 k-points, bands at 1 k-point) and 15 s (36 k-points, bands at 4 k-points) on 16 vCPUs (AMD EPYC).", "HSE06+SOC single point with band energies (17 atoms, 18 k-points, bands at 1 k-point): 41 s on 16 vCPUs (AMD EPYC).", "Together these used 18 vCPU-minutes."]}}